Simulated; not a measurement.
{"formula": "LaIn3", "space_group": "Pm-3m", "property": "relaxed structure and ground state", "method": {"name": "r²SCAN0", "program": "dft", "in_general": "The crystal is relaxed with density functional theory in a plane-wave PAW code, using r²SCAN0, a hybrid of r²SCAN with a quarter of exact exchange, with spin. DFT starts from a learned potential's guess (PET-MAD or PET-OMat) where that lies near the starting structure, and from the starting structure too where the guess goes far. A few collinear magnetic orders are tried wherever a moment survives, and the relaxation keeps the starting symmetry unless such an order lowers it. All this is at 0 K, for perfectly ordered crystals, without zero-point energy, spin–orbit coupling, a Hubbard U or long-range dispersion forces. Here r²SCAN relaxes each crystal first and searches its magnetic orders. r²SCAN0 then relaxes it again on a coarser k-mesh, and its energy is corrected to the usual mesh by the change that r²SCAN shows between the two. In HSE06, where we tested it, that leaves an error of about 2 meV per atom in an insulator, and up to 20 in a metal. Where both functionals give a crystal no moments and a gap of over 0.15 eV, and r²SCAN shows that the coarser mesh displaces its structure, that is corrected in the same way."}, "notes": ["r²SCAN0 began from r²SCAN's result, and ran on a coarser k-mesh. Its energy is corrected to the usual mesh by the change that r²SCAN shows between the two, which in a metal leaves it uncertain by 5 to 20 meV per atom."], "structure": {"cell": {"a": 4.754}, "sites": [["La", "1a", 0, 0, 0], ["In", "3c", 0, 0.5, 0.5]], "relaxed_in": "r²SCAN0", "starting_structure": "a calculated one from the Materials Project", "before_relaxation": {"space_group": "Pm-3m", "cell": {"a": 4.774}, "sites": [["La", "1a", 0, 0, 0], ["In", "3c", 0, 0.5, 0.5]]}}, "values": {"volume_Å3_per_atom": 26.86, "density_g_per_cm3": 7.47, "formation_energy_eV_per_atom": -0.672, "band_gap_eV": 0.0, "magnetic_order": "none"}, "notes_on_the_results": {"notes": ["Relaxed LaIn₃: space group Pm-3m, 4 atoms in the primitive cell, 26.86 Å³ per atom, 7.47 g/cm³", "Neighbours: La has 12 In at 3.36 Å [cuboctahedron]. In has 4 La at 3.36 Å and 8 In at 3.36 Å [cuboctahedron].", "Formation energy: −0.672 eV per atom, from double hcp La (space group P6_3/mmc) and tetragonal In (space group I4/mmm).", "Magnetism: no moments. No lower state with moments came from a search in r²SCAN.", "r²SCAN had relaxed the crystal to 27.08 Å³ per atom.", "Band gap (r²SCAN0): none, so it is a metal."]}, "run_times": {"this_calculation": ["r²SCAN single point, 10 runs: from 3 s (4 atoms, 500 k-points, light settings) to 11 s (8 atoms, 250 k-points, spin-polarised, light settings) on 4 vCPUs, summing to 59 s.", "r²SCAN relaxation, 2 runs (4 atoms, 4 steps): 5 s (500 k-points) and 14 s (2,048 k-points) on 4 vCPUs.", "r²SCAN0 relaxation (4 atoms, 256 k-points, 4 steps): 76 s on 16 vCPUs (Intel Xeon).", "Together these used 25 vCPU-minutes."]}}